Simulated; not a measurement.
{"title": "Li dissolved in Al", "series": ["Guests in Al, on the host's site", "Li in elemental metals, on the host's site"], "method": "Plane-wave PAW DFT in our DFT code, in a neutral periodic cell of the ideal crystal, of fixed size, at 0 K, with no zero-point energy or spin–orbit coupling. The learned potential PET-MAD-S 1.6 proposed starting structures, and gives none of the values. r²SCAN relaxed them with quicker settings: a 2×2×2 k-mesh, a smearing of 0.2 eV, coarser grids, larger cores for a host's late metals, and plane waves that fade out around 390 eV. r²SCAN's energies are single points at those structures, on a 9×9×9 mesh (interpolated from a coarser one) with that cutoff at 390 eV and a search for lower electronic and magnetic states, and are extrapolated from a smearing of 0.1 eV to none. PBEsol, RPBE and optB86b-vdW gave single points on the coarse mesh, with spin only where r²SCAN has moments and with those structures stretched to each one's own lattice, and take r²SCAN's correction for the mesh.", "definitions": "A solution energy is that of putting one guest atom in the crystal, and is positive where that costs energy. The guest comes from body-centred cubic Li. A removed host atom joins the host. A relaxation volume is by how much the defect would swell a free crystal, from the cell's pressure. The strain energy is roughly what that swelling would take off the solution energy, and hasn't been taken off. A route's highest saddle includes the making of any vacancy, and so is its activation energy in equilibrium, along its easiest direction. Routes and sites that aren't listed aren't compared, and may be lower.", "known_errors": "These solution energies haven't been checked against measurements. In metals, solutes' activation energies by vacancies were on average 6% off the measured ones, and their differences 74%. That misses our mark for the differences. In tests, a final mesh 1.6 times as dense moved 9 solution energies by 0.03 eV on average (0.9% of their size, and 0.06 eV at most). Cells of twice the size moved 15 solution energies by 0.05 eV on average (1.4% of their size, and 0.19 eV at most). VASP in our DFT code's place moved 9 solution energies by 0.01 eV on average (0.3% of their size, and 0.03 eV at most).", "host": {"name": "Al", "structure": "face-centred cubic", "space_group": "Fm-3m (225)", "r²SCAN lattice constants, Å": [3.995, 3.995, 3.995], "r²SCAN bulk modulus, GPa": 91, "supercell": "108 sites, at least 11.98 Å from their images"}, "sites": {"on the Al site": {"solution energy, eV": {"r²SCAN": -0.25, "PBEsol": -0.35, "RPBE": -0.37, "optB86b-vdW": -0.45}, "agreement": "r²SCAN, PBEsol, RPBE and optB86b-vdW put it from -0.45 to -0.25 eV, a spread of 80% of r²SCAN's value.", "in r²SCAN": {"guest's nearest atoms' distances, Å": {"Al": [2.82, 2.82, 2.82, 2.82, 2.82, 2.82, 2.82, 2.82, 2.82, 2.82, 2.82, 2.82]}, "guest's moment, μB": 0.0, "relaxation volume, Å³": -0.2, "those distances in the perfect crystal, Å": {"Al": [2.82, 2.82, 2.82, 2.82, 2.82, 2.82, 2.82, 2.82, 2.82, 2.82, 2.82, 2.82]}, "guest's distance from the site, Å": 0.0, "largest move of a host atom, Å": 0.01, "strain energy of the fixed cell, eV": 0.0, "atoms around the guest (x y z from it, Å)": "Al 1.99 0.00 1.99; Al 1.99 -1.99 0.00; Al 0.00 1.99 -1.99; Al 0.00 -1.99 -1.99; Al -1.99 0.00 -1.99; Al 1.99 0.00 -1.99; Al 0.00 -1.99 1.99; Al 0.00 1.99 1.99; Al 1.99 1.99 0.00; Al -1.99 -1.99 0.00; Al -1.99 0.00 1.99; Al -1.99 1.99 0.00"}}}, "compared": {"each route's highest saddle over the guest on its lowest site, eV": {"by vacancies": {"r²SCAN": 1.53, "PBEsol": 1.4, "RPBE": 1.23, "optB86b-vdW": 1.18}}}, "run_times": ["r²SCAN relaxation of the perfect supercell, in our DFT code (108 atoms): 19 s on 16 vCPUs (AMD EPYC).", "r²SCAN single points at the full cutoff, on the fine mesh with a search for lower electronic states, and on the coarse mesh, in our DFT code, 2 runs (108 atoms): 17 to 21 s each on one H100.", "single points in PBEsol, RPBE, optB86b-vdW, in our DFT code, 2 runs (108 atoms): 7 to 9 s each on one H100.", "relaxations of a reference crystal or molecule in each functional, in our DFT code, 4 runs (1 to 2 atoms): 5 to 22 s each on 8 vCPUs (AMD EPYC, Intel Xeon).", "a search for single sites' forms with the learned potential PET-MAD-S 1.6, which only proposes structures (108 atoms): 72 s on 4 vCPUs (AMD EPYC).", "r²SCAN relaxations of one site, in our DFT code (108 atoms): 22 s on 8 vCPUs (AMD EPYC 9755)."]}